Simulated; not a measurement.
{"formula": "BaIrCu2", "space_group": "R-3m", "property": "relaxed structure and formation energy", "method": {"name": "r²SCAN", "program": "dft", "known_error": "On alloys and other crystals with few anions or none in our tests, it missed measured formation enthalpies by 0.05 eV per atom and volumes by 1.5% on average. Its competing phases and elements may have used any of our builds. Put on one zero, their energies agreed within 0.13 meV per atom in nine of ten, but about one magnetic run in fifty ended in another state."}, "notes": ["A learned potential took the relaxation's first steps, and DFT finished it. No distortion of lower symmetry was looked for, except any that an order of spins or orbitals brings, so the crystal may be unstable against one.", "The values with spin–orbit coupling rest on a further run, with no atom moved. All the others leave it out.", "The hull is built from a list of measured and predicted phases of these elements, in the same method. Most of those were relaxed by a learned potential and then loosely by DFT, which in a few left the potential's cell as it was.", "In our tests the cohesive energies of 22 transition metals missed by 0.4 eV per atom on average, and a compound carries its elements' errors in proportion.", "The states at the Fermi level are averaged over about 0.1 eV.", "The formation energy is relative to bcc Ba, fcc Ir and fcc Cu.", "Our list of phases has no other structure of this formula, so none was compared."], "structure": {"cell": {"a": 4.297, "c": 16.187}, "sites": [["Ba", "3a", 0, 0, 0], ["Ir", "3b", 0, 0, 0.5], ["Cu", "6c", 0, 0, 0.1854]], "relaxed_in": "r²SCAN", "before_relaxation": {"source": "a calculated one from the Alexandria database", "space_group": "R-3m", "cell": {"a": 4.34, "c": 16.358}, "sites": [["Ba", "3a", 0, 0, 0], ["Ir", "3b", 0, 0, 0.5], ["Cu", "6c", 0, 0, 0.187]]}}, "values": {"formation_energy_eV_per_atom": -0.085, "energy_above_hull_meV_per_atom": 75, "cohesive_energy_eV_per_atom": 4.32, "band_gap_eV": 0.0, "states_at_fermi_level_per_eV_per_atom": 0.48, "unenhanced_sommerfeld_coefficient_mJ_per_K2_per_mol_of_atoms": 1.13, "density_g_per_cm3": 8.79, "volume_Å3_per_atom": 21.57, "magnetic_order": "none", "formation_energy_with_spin_orbit_eV_per_atom": -0.083, "band_gap_with_spin_orbit_eV": 0.0, "states_at_fermi_level_with_spin_orbit_per_eV_per_atom": 0.53, "dimensions_of_bonding": 3, "is_polar": false, "nearest_neighbours_Å": {"Ir–Cu": 2.5, "Ba–Cu": 3.0}, "neighbours": {"Ba": "8 Cu (2 at 3.00 and 6 at 3.45 Å, the nearest two 180° apart) and 6 Ir at 3.67 Å", "Ir": "6 Cu at 2.50 Å and 6 Ba at 3.67 Å [icosahedron]", "Cu": "3 Ir at 2.50 Å, 3 Cu at 2.55 Å and 4 Ba (1 at 3.00 and 3 at 3.45 Å)"}, "lowest_mixture_of_other_formulas": [{"formula": "Cu", "share_of_atoms": 0.5}, {"formula": "Ba8Ir7", "space_group": "P-6m2", "share_of_atoms": 0.417, "formation_energy_eV_per_atom": -0.312, "structure_is_from": "our own calculations"}, {"formula": "BaIr2", "space_group": "P4_332", "share_of_atoms": 0.083, "formation_energy_eV_per_atom": -0.362, "structure_is_by_analogy": true}], "energy_above_that_mixture_meV_per_atom": 75}, "notes_on_the_results": {"notes": ["No lower state came from starting with parallel or opposed spins. The first, coarse run had moments, which died in the relaxation."]}, "run_times": {"relaxation_and_ground_state": ["The learned potential PET-MAD, first guess at the structure, which DFT may not use (4 atoms): 14 s on 4 vCPUs (AMD EPYC).", "r²SCAN single point, 7 runs: from 6 s (4 atoms, 448 k-points, light settings) to 14 s (8 atoms, 256 k-points, spin-polarised, light settings) on 4 vCPUs (AMD EPYC), summing to 59 s.", "r²SCAN single point, 2 runs (8 atoms, spin-polarised, light settings): 11 s (224 k-points) and 12 s (256 k-points) on 16 vCPUs (AMD EPYC).", "r²SCAN relaxation, 2 runs (4 atoms, 500 k-points, spin-polarised, 5 steps): 17 to 20 s each on 4 vCPUs (AMD EPYC).", "r²SCAN relaxation (4 atoms, 2,560 k-points, 5 steps): 16 s on 16 vCPUs (AMD EPYC).", "r²SCAN single point with band energies (4 atoms, 675 k-points, bands at 264 k-points): 20 s on 4 vCPUs (AMD EPYC).", "r²SCAN single point with density of states (4 atoms, 2,000 k-points): 20 s on 4 vCPUs (AMD EPYC).", "r²SCAN+SOC single point with density of states (4 atoms, 2,000 k-points): 23 s on 16 vCPUs (AMD EPYC).", "Together these used 27 vCPU-minutes."]}}